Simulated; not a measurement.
{"property": "core-level binding energies and their shifts (XPS)", "surface": "dried amorphous SiO₂, with strained, exposed Si and 1.4 free OH per nm²", "species": "SiMe3(NC4H8) (trimethyl(pyrrolidino)silane), adsorbed whole. Its N is bonded to 1 Si of the surface.", "structure_from": "r²SCAN+rVV10 in our DFT code relaxed it, after a search with a learned potential. It's the lowest structure found in which the adsorbate stays whole, and its reactions, which may lead lower, weren't searched for.", "series": ["Core levels after adsorption of trimethylsilyl compounds, Me3SiX, on dried amorphous SiO₂, with strained, exposed Si and 1.4 free OH per nm², changing the group X", "Core levels after adsorption of SiMe3(NC4H8) on amorphous SiO₂, changing how the surface is ended"], "slab": "The slab was cut from a glass that the learned potential PET-MAD-S 1.6 quenched from the melt, and that r²SCAN+rVV10 relaxed to zero stress. Its lower part is held, and the cut bonds there are capped with H or OH. That potential chose which silanols to condense, and annealed the top, and r²SCAN+rVV10 then chose among several forms. Here its cell has 58 O, 30 Si, 25 H, 7 C and N in all, on 1.45 nm², which makes 0.69 of the added species per nm². This is one patch of 1.5 nm² of one glass, whose sites differ from each other and from other patches'. It has strained small rings, and hollows about 5 Å deep. Its two silanols are a vicinal pair, with no hydrogen bond. One top Si is strongly flattened, and may be unusually reactive. The clean face is metastable, as a rearranged form of a slab of 95 atoms lies about 2.4 eV lower in r²SCAN+rVV10.", "definition": "A binding energy is the energy that takes one electron out of that atom's core shell, with the other electrons relaxed and the nuclei held, as in the main line of an X-ray photoelectron spectrum (XPS). It counts from the clean face's vacuum level, with the substrate's own lines held where they are on the clean face, as spectra are aligned in practice. A measured spectrum counts from the sample's Fermi level, and so lies several eV lower, so it's the distances between the lines here, the substrate's included, that compare with one. A shift is this line less the other, so that a positive one is a higher binding energy. Its initial-state part is the change in the depth of the shell's Kohn–Sham level without a hole, and its final-state part is the rest, which is negative where the hole is better screened. Satellites, multiplets and vibrations are left out.", "method": "Plane-wave PAW DFT in VASP 6.6.1, in r²SCAN, HSE06 and PBEsol, all on that one structure, with a cutoff of 450 eV, real-space projectors, Gaussian smearing of 0.05 eV, the Γ point, and the Coulomb kernel cut off across the vacuum. The PAW files are O, Si_GW, H, C and N_GW. Each energy is the difference of two self-consistent total energies, with and without the hole (ΔSCF). The hole is spherical and has no spin, and the rest of the core is frozen. The runs have no spin. The electron leaves the slab. Our own classical correction turns the thin slab, with a hole in every cell, into a thick solid with one hole. It treats the hole as a charge in a layered dielectric (after Komsa and Pasquarello, Phys. Rev. Lett. 110, 095505, 2013), whose permittivity is the slab's own answer to a field in r²SCAN. With a hole the bands' fillings are held, with few or no empty bands, so VASP's warnings of too few bands and of their order are expected. The energy is minimised until a step gains under 3 meV, or for at most 16 steps (twice, if those still gain over 30), in PBEsol from the ground state's orbitals, and then in each other functional from the last one's. That aims at the state which grows out of the ground state, though where the hole pulls an empty level down, electrons can drift into it. Charges are Bader's, from critic2, and count the hole's own. They're only a rough guide to a shift, since a hole makes its atom's basin swell, and the border between two atoms of one element moves easily. So a species' gain of Bader electrons overstates what the hole draws from the slab, most of all where its atom is bonded to the surface. A bond here is a distance within about 0.4 Å of the sum of two covalent radii.", "scale": "The calculation gives only differences, so each functional is made to match one measured line of each element, which no shift depends on: Si 2p3/2 at 107.1 eV in SiH4 gas (our estimate from the 107.3 eV that Ozaki et al., 2016 give for Si 2p, which we take for the doublet's centre); N 1s at 405.52 eV in NH3 gas (as given by Jana and Herbert, 2023); C 1s at 290.84 eV in CH4 gas (as given by Wang and Chong, 2025); O 1s at 539.9 eV in H2O gas (as given by Ozaki et al., 2016).", "known_errors": "Our lab check was on OH, water and small molecules on oxides, half of them on TiO₂. r²SCAN missed 14 measured shifts between two lines of one element in one sample by 0.30 eV on average, or 11% of their mean size (HSE06 by 0.31 eV and PBEsol by 0.29 eV), and by 1.1 at most, and had the right sign in 14 of the 14 of 0.2 eV or more. It missed 4 distances between lines of unlike elements by 0.34 eV on average, or 0.16% (HSE06 by 0.26 eV and PBEsol by 0.53 eV), and by 0.5 at most. That met our own marks. It had no case like this one, with such a species on this sort of substrate, so these values' errors may be larger. On the molecules by which we chose the PAW files, r²SCAN's shifts differed on average from those of all-electron PySCF, whose whole core relaxes, by 0.18 eV for Si (7%; 6 molecules; 0.11 eV in the final-state part alone), 0.04 eV for N (1%; 8 molecules; 0.02 eV in the final-state part alone), 0.05 eV for C (1%; 10 molecules; 0.03 eV in the final-state part alone) and 0.03 eV for O (2%; 8 molecules; 0.05 eV in the final-state part alone). In tests on a few insulators and semiconductors, a line moved by 0.03 eV on average and 0.16 at most with the holes twice as far apart, at the same coverage (21 holes, in PBEsol); by 0.03 eV on average and 0.10 at most with a thicker slab (9 holes, in PBEsol); by 0.01 eV on average and 0.08 at most with a finer k-mesh (15 holes, in PBEsol); by 0.03 eV on average and 0.13 at most with a cutoff of 600 eV and exact projectors (9 holes, in r²SCAN). Between our thin slabs of one compound, the distance of the substrate's own lines from each other varies by up to about 0.4 eV (0.7 in SrTiO₃). No shift of a surface species from a free molecule was checked against measurements, and such a one also has the error of the face's vacuum level. The lines are for this coverage, and include the field of the species in the other cells. In three PBEsol tests outside metals, a quarter of the coverage moved a line by 0.14 to 0.37 eV, or 14 to 27% of the species' change to the vacuum level. A line also depends on its structure: bonds 0.02 Å shorter moved one molecule's Hf 4f by 0.22 eV.", "substrate": {"about": "Its own lines are of a hole on one atom near the clean slab's middle, which is only 5 Å under its outermost atoms, moved by their initial-state shifts to the mean of that element's atoms there.", "binding_energy_eV": {"Si 2p3/2": {"r²SCAN": 108.81, "HSE06": 108.85, "PBEsol": 108.57}, "O 1s": {"r²SCAN": 538.17, "HSE06": 538.16, "PBEsol": 538.18}}, "standard_deviation_of_those_atoms'_levels_in_r²SCAN_eV": {"Si": 0.18, "O": 0.16}, "electronic_permittivity_in_the_slab's_middle_in_r²SCAN": 2.3, "change_of_the_vacuum_level_from_the_clean_face's_in_r²SCAN_eV": -1.2}, "lines": [{"line": "Si 2p3/2", "atom": "Si1", "which_is": "Si in SiMe3(NC4H8), bonded to 3 C and N", "atoms_like_it_with_itself": 1, "bond_lengths_ang": {"C": [1.86, 1.86, 1.87], "N": [1.86]}, "height_over_the_clean_face's_outermost_heavy_atom_ang": 1.0, "binding_energy_eV": {"r²SCAN": 107.23, "HSE06": 107.28, "PBEsol": 107.17}, "shifts": [{"from": "the substrate's own line", "eV": {"r²SCAN": -1.58, "HSE06": -1.57, "PBEsol": -1.4}, "initial-state_part_in_r²SCAN_eV": -1.09, "final-state_part_in_r²SCAN_eV": -0.49}, {"from": "free SiMe3(NC4H8)'s Si bonded to N and 3 C", "eV": {"r²SCAN": 1.53, "HSE06": 1.55, "PBEsol": 1.47}, "initial-state_part_in_r²SCAN_eV": 2.23, "final-state_part_in_r²SCAN_eV": -0.7}], "in_r²SCAN": {"bader_charge_without_and_with_the_hole_e": [2.82, 1.97], "species'_gain_of_bader_electrons_with_the_hole": 0.09, "correction_for_the_hole's_images_already_included_eV": 2.43}}, {"line": "N 1s", "atom": "N2", "which_is": "N in SiMe3(NC4H8), bonded to 2 C and Si, and to Si of the surface", "atoms_like_it_with_itself": 1, "bond_lengths_ang": {"C": [1.52, 1.53], "Si": [1.86], "surface Si": [1.96]}, "height_over_the_clean_face's_outermost_heavy_atom_ang": 0.4, "binding_energy_eV": {"r²SCAN": 405.9, "HSE06": 406.01, "PBEsol": 406.0}, "shifts": [{"from": "free SiMe3(NC4H8)'s N bonded to 2 C and Si", "eV": {"r²SCAN": 2.56, "HSE06": 2.65, "PBEsol": 2.49}, "initial-state_part_in_r²SCAN_eV": 3.61, "final-state_part_in_r²SCAN_eV": -1.05}], "in_r²SCAN": {"bader_charge_without_and_with_the_hole_e": [-1.56, -1.35], "species'_gain_of_bader_electrons_with_the_hole": 0.14, "correction_for_the_hole's_images_already_included_eV": 2.37}}, {"line": "C 1s", "atom": "C3", "which_is": "C in SiMe3(NC4H8), bonded to 3 H and Si", "atoms_like_it_with_itself": 3, "bond_lengths_ang": {"H": [1.09, 1.09, 1.09], "Si": [1.86]}, "height_over_the_clean_face's_outermost_heavy_atom_ang": 1.3, "binding_energy_eV": {"r²SCAN": 290.4, "HSE06": 290.44, "PBEsol": 290.4}, "shifts": [{"from": "free SiMe3(NC4H8)'s C bonded to 3 H and Si", "eV": {"r²SCAN": 0.83, "HSE06": 0.85, "PBEsol": 0.77}, "initial-state_part_in_r²SCAN_eV": 1.56, "final-state_part_in_r²SCAN_eV": -0.73}], "in_r²SCAN": {"bader_charge_without_and_with_the_hole_e": [-0.66, -1.42], "species'_gain_of_bader_electrons_with_the_hole": 0.07, "range_of_the_like_atoms'_initial-state_shifts_from_this_one_eV": [-0.04, 0.23], "correction_for_the_hole's_images_already_included_eV": 2.44}}, {"line": "C 1s", "atom": "C4", "which_is": "C in SiMe3(NC4H8), bonded to 2 H, C and N", "atoms_like_it_with_itself": 2, "bond_lengths_ang": {"H": [1.08, 1.09], "C": [1.51], "N": [1.52]}, "height_over_the_clean_face's_outermost_heavy_atom_ang": 0.6, "binding_energy_eV": {"r²SCAN": 291.81, "HSE06": 291.88, "PBEsol": 291.78}, "shifts": [{"from": "free SiMe3(NC4H8)'s C bonded to 2 H, N and C", "eV": {"r²SCAN": 0.8, "HSE06": 0.84, "PBEsol": 0.73}, "initial-state_part_in_r²SCAN_eV": 1.63, "final-state_part_in_r²SCAN_eV": -0.83}], "in_r²SCAN": {"bader_charge_without_and_with_the_hole_e": [0.27, -0.79], "species'_gain_of_bader_electrons_with_the_hole": 0.09, "range_of_the_like_atoms'_initial-state_shifts_from_this_one_eV": [0.0, 0.19], "correction_for_the_hole's_images_already_included_eV": 2.38}}, {"line": "C 1s", "atom": "C5", "which_is": "C in SiMe3(NC4H8), bonded to 2 H and 2 C", "atoms_like_it_with_itself": 2, "bond_lengths_ang": {"H": [1.09, 1.09], "C": [1.51, 1.54]}, "height_over_the_clean_face's_outermost_heavy_atom_ang": 0.6, "binding_energy_eV": {"r²SCAN": 290.74, "HSE06": 290.77, "PBEsol": 290.74}, "shifts": [{"from": "free SiMe3(NC4H8)'s C bonded to 2 H and 2 C", "eV": {"r²SCAN": 0.33, "HSE06": 0.35, "PBEsol": 0.27}, "initial-state_part_in_r²SCAN_eV": 1.07, "final-state_part_in_r²SCAN_eV": -0.74}], "in_r²SCAN": {"bader_charge_without_and_with_the_hole_e": [0.03, -1.08], "species'_gain_of_bader_electrons_with_the_hole": 0.07, "range_of_the_like_atoms'_initial-state_shifts_from_this_one_eV": [0.0, 0.27], "correction_for_the_hole's_images_already_included_eV": 2.38}}, {"line": "Si 2p3/2", "atom": "Si6", "which_is": "surface Si bonded to 4 O, and to N of the species", "atoms_like_it_with_itself": 1, "bond_lengths_ang": {"O": [1.71, 1.73, 1.73, 1.74], "species N": [1.96]}, "height_over_the_clean_face's_outermost_heavy_atom_ang": -1.4, "binding_energy_eV": {"r²SCAN": 109.08, "HSE06": 109.16, "PBEsol": 108.81}, "shifts": [{"from": "the substrate's own line", "eV": {"r²SCAN": 0.26, "HSE06": 0.31, "PBEsol": 0.24}, "initial-state_part_in_r²SCAN_eV": 0.71, "final-state_part_in_r²SCAN_eV": -0.45}], "in_r²SCAN": {"bader_charge_without_and_with_the_hole_e": [3.2, 3.21], "correction_for_the_hole's_images_already_included_eV": 2.24}}], "agreement_of_the_functionals": {"shifts_whose_sign_they_agree_on": 7, "shifts_whose_sign_they_disagree_on": 0, "their_mean_span": "0.11 eV, or 9% of the shifts' mean size"}, "clean_face's_top_atoms'_binding_energies_in_r²SCAN_eV": ["Si bonded to 4 O, 1.1 Å deep: 109.34"], "structure": {"about": "In Å, with z along the outward normal. The atoms with lines are numbered, and the rest of the species and the slab's nearest atoms follow.", "cell_ang": [[12.048, 0.0, 0.0], [-0.184, 12.041, 0.0], [0.0, 0.0, 24.0]], "atoms": ["Si1 0.00 0.00 0.00", "N2 -1.20 -1.28 -0.62", "C3 -0.89 1.60 0.33", "C4 -0.60 -2.66 -0.39", "C5 -1.79 -3.60 -0.41", "Si6 -1.83 -0.95 -2.45", "C 1.38 0.15 -1.23", "H 2.17 0.79 -0.81", "H 1.84 -0.82 -1.44", "H 1.06 0.58 -2.18", "H -1.25 2.08 -0.58", "H -1.77 1.44 0.96", "H -0.22 2.28 0.87", "C 0.71 -0.60 1.62", "H 1.24 0.26 2.06", "H -0.03 -0.92 2.35", "H 1.44 -1.40 1.50", "C -2.86 -2.82 0.37", "C -2.41 -1.34 0.32", "H -1.54 -4.56 0.05", "H -2.11 -3.78 -1.43", "H -3.84 -2.94 -0.07", "H -2.91 -3.15 1.41", "H -3.16 -0.65 -0.03", "H -2.08 -1.01 1.31", "H -0.15 -2.66 0.60", "H 0.16 -2.87 -1.14", "O -0.87 0.07 -3.43", "O -0.89 -2.28 -3.03", "O -2.56 0.52 -1.90", "O -3.37 -1.76 -2.42", "H 0.84 -9.05 -1.08", "O -3.60 2.85 -1.69", "O 1.26 -3.92 -3.43", "O 1.16 -8.15 -1.08", "O -1.44 4.66 -1.78", "O -3.17 -0.44 -4.94", "O -5.08 0.18 -2.02", "Si 0.29 -2.74 -4.04", "O 1.03 -5.63 -1.57", "O 0.58 1.67 -4.99", "Si -3.88 1.33 -2.30", "O 2.93 0.52 -4.65", "O -8.23 -1.81 -3.63", "O 1.32 -1.55 -4.45", "O -6.21 -2.30 -2.00", "Si -0.78 0.79 -4.86", "Si -4.96 -1.37 -2.60", "Si 2.18 -4.88 -2.52", "O -3.82 5.47 -1.34", "Si -3.01 4.33 -2.16"]}, "run_times": ["the ground state of a slab in VASP, in PBEsol and then r²SCAN and then HSE06, with its answer to a field (121 atoms): 1,176 s on 16 vCPUs (AMD EPYC).", "a core hole of a slab in VASP, in PBEsol and then r²SCAN and then HSE06, 6 runs (121 atoms): 491 to 681 s each on 16 vCPUs (AMD EPYC, Intel Xeon)."]}